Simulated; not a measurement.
{"formula": "SrPd2GaAl", "space_group": "P4/nmm", "property": "plasma frequency and Fermi velocity", "method": {"name": "r²SCAN", "program": "The DFT code and BoltzTraP2 26.3.1", "known_error": "In our tests on 28 metals, its plasma frequencies missed the measured ones by 13% in the median and were mostly too high, most of all in the magnets Fe and FeSn, at 1.7 and 2.6 times the measured."}, "notes": ["BoltzTraP2 interpolated the bands from 264 irreducible k-points. The sums over the Fermi surface are at 300 K, without spin–orbit coupling. The plasma frequency is Drude's, unscreened. All electrons are taken to have one mean free path λ, which isn't calculated. Correlations that make electrons heavier are left out."], "structure": {"origin_choice": 2, "cell": {"a": 4.505, "c": 9.855}, "sites": [["Sr", "2c", 0.25, 0.25, 0.2483], ["Pd", "2a", 0.75, 0.25, 0], ["Pd", "2c", 0.25, 0.25, 0.6267], ["Ga", "2b", 0.75, 0.25, 0.5], ["Al", "2c", 0.25, 0.25, 0.8835]], "relaxed_in": "r²SCAN", "starting_structure": "a calculated one from the Open Quantum Materials Database"}, "values": {"plasma_frequency_eV": 5.02, "rms_fermi_velocity_1e5_m_per_s": 6.55, "resistivity_times_mean_free_path_1e-16_ohm_m2": 13.5, "lowest_plasma_frequency_eV": 3.12, "highest_plasma_frequency_eV": 5.74, "resistivity_times_mean_free_path_along_best_axis_1e-16_ohm_m2": 10.2, "resistivity_times_mean_free_path_along_worst_axis_1e-16_ohm_m2": 37.2}, "ground_state": {"method": "r²SCAN", "program": "dft", "energy_above_hull_meV_per_atom": 43, "magnetic_order": "none"}, "notes_on_the_results": {"notes": ["The plasma frequency is 5.74 eV in the ab plane and 3.12 along c, with a root mean square of 5.02. On their own k-mesh, these sums have 0.45 states per eV and atom at the Fermi level.", "The resistivity times λ is 10.2 × 10⁻¹⁶ Ω m² in the ab plane and 37.2 along c, with a harmonic mean of 13.5."]}, "run_times": {"this_property": ["r²SCAN single point with band energies (10 atoms, 216 k-points, bands at 50 k-points): 22 s on 4 vCPUs (AMD EPYC).", "r²SCAN single point with band energies, 4 runs (10 atoms, 216 k-points): from 9 s (bands at 264 k-points) to 20 s (bands at 320 k-points) on 16 vCPUs (AMD EPYC), summing to 58 s.", "BoltzTraP2, band interpolation and Boltzmann transport, 3 runs (10 atoms, 10 bands): from 7 s (50 irreducible k-points) to 8 s (115 irreducible k-points) on 4 vCPUs (AMD EPYC), summing to 22 s.", "Together these used 18 vCPU-minutes."]}}